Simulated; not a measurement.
{"formula": "C18H13FO2", "space_group": "P2_1", "property": "relaxed structure and formation energy", "method": {"name": "r²SCAN+rVV10", "program": "dft", "known_error": "On molecular and organic crystals with hydrogen in our tests, none with a Hubbard U, it put 14 formation energies 0.1 eV per atom below their measured enthalpies, and made volumes 5% too small, on average. Its competing phases and elements may have used any of our builds. Put on one zero, their energies agreed within 0.13 meV per atom in nine of ten, but about one magnetic run in fifty ended in another state."}, "notes": ["The hull is built from a list of measured and predicted phases of these elements, in the same method. Most of those were relaxed by a learned potential and then loosely by DFT, which in a few left the potential's cell as it was.", "The formation energy leaves out zero-point energy, which matters with so much hydrogen.", "The cohesive energy is relative to free atoms, and not to free molecules.", "An organic compound can lie far above the hull and still keep, since its bonds change only over high barriers.", "The groups are judged by their atoms' distances, and leave out bonds to metals.", "A label such as C1 counts that element's sites, in the structure's order.", "The formation energy is relative to graphite, H₂ molecules, O₂ molecules and F₂ molecules.", "Our list of phases has no other structure of this formula, so none was compared.", "In a crystal of molecules, the gap in r²SCAN+rVV10 was typically 35 to 45% narrower than by G₀W₀ in our tests."], "structure": {"cell": {"a": 9.014, "b": 6.147, "c": 11.929, "beta": 104.12}, "sites": [["C", "2a", 0.0122, -0.0252, 0.3286], ["C", "2a", 0.0417, 0.0713, 0.2313], ["C", "2a", 0.081, 0.0561, 0.4378], ["C", "2a", 0.1417, 0.2489, 0.2423], ["C", "2a", 0.17, 0.3445, 0.1356], ["C", "2a", 0.1808, 0.2323, 0.4496], ["C", "2a", 0.2115, 0.3286, 0.3525], ["C", "2a", 0.2357, 0.8209, 0.9983], ["C", "2a", 0.2378, 0.9071, 0.892], ["C", "2a", 0.2875, 0.5247, 0.1465], ["C", "2a", 0.3009, 0.6164, 0.0329], ["C", "2a", 0.3085, 0.7909, 0.816], ["C", "2a", 0.3124, 0.8731, 0.7065], ["C", "2a", 0.3708, 0.5, 0.9615], ["C", "2a", 0.3752, 0.584, 0.8522], ["C", "2a", 0.3795, 0.7575, 0.6332], ["C", "2a", 0.4432, 0.4668, 0.7757], ["C", "2a", 0.4441, 0.555, 0.6709], ["H", "2a", -0.0134, 0.0132, 0.1454], ["H", "2a", 0.0655, 0.3375, 0.6816], ["H", "2a", 0.0568, -0.0185, 0.5138], ["H", "2a", 0.1448, 0.1761, 0.918], ["H", "2a", 0.1789, 0.9094, 0.0543], ["H", "2a", 0.2345, 0.2958, 0.5345], ["H", "2a", 0.2591, 0.6526, 0.2017], ["H", "2a", 0.2898, 0.4651, 0.3634], ["H", "2a", 0.2621, 0.031, 0.6811], ["H", "2a", 0.3967, 0.455, 0.1948], ["H", "2a", 0.3837, 0.8189, 0.549], ["H", "2a", 0.4211, 0.3419, 0.9872], ["H", "2a", 0.4923, 0.3081, 0.8001], ["O", "2a", 0.1016, 0.274, 0.0409], ["O", "2a", 0.1716, 0.0986, 0.8537], ["F", "2a", 0.4905, 0.9409, 0.4017]], "relaxed_in": "r²SCAN+rVV10", "before_relaxation": {"source": "a measured one from the Crystallography Open Database", "space_group": "P2_1", "cell": {"a": 9.499, "b": 6.188, "c": 11.959, "beta": 103.73}, "sites": [["C", "2a", 0.02, 0, 0.3252], ["C", "2a", 0.0483, 0.0928, 0.2283], ["C", "2a", 0.0835, 0.0816, 0.4328], ["C", "2a", 0.1429, 0.266, 0.2381], ["C", "2a", 0.1716, 0.3603, 0.1313], ["C", "2a", 0.1752, 0.2506, 0.4432], ["C", "2a", 0.2055, 0.3465, 0.3464], ["C", "2a", 0.2355, 0.8226, 0.9914], ["C", "2a", 0.2418, 0.9078, 0.8877], ["C", "2a", 0.285, 0.533, 0.1414], ["C", "2a", 0.2997, 0.6235, 0.0284], ["C", "2a", 0.3132, 0.796, 0.8137], ["C", "2a", 0.3201, 0.8753, 0.7058], ["C", "2a", 0.3712, 0.5128, 0.9599], ["C", "2a", 0.3767, 0.5944, 0.8519], ["C", "2a", 0.3872, 0.7604, 0.6355], ["C", "2a", 0.4458, 0.478, 0.7773], ["C", "2a", 0.4488, 0.5646, 0.674], ["H", "2a", 0.0037, 0.0391, 0.1559], ["H", "2a", 0.0421, 0.3819, 0.6817], ["H", "2a", 0.063, 0.0201, 0.4981], ["H", "2a", 0.1392, 0.1517, 0.8945], ["H", "2a", 0.1875, 0.8982, 0.0385], ["H", "2a", 0.2187, 0.3037, 0.5159], ["H", "2a", 0.2617, 0.65, 0.1879], ["H", "2a", 0.2677, 0.4645, 0.3544], ["H", "2a", 0.2784, 0.0083, 0.6813], ["H", "2a", 0.3778, 0.4736, 0.1816], ["H", "2a", 0.391, 0.8132, 0.5635], ["H", "2a", 0.4165, 0.3825, 0.9852], ["H", "2a", 0.4884, 0.3444, 0.7993], ["O", "2a", 0.1069, 0.29, 0.0379], ["O", "2a", 0.1791, 0.0992, 0.8471], ["F", "2a", 0.4861, 0.9525, 0.3973]]}}, "values": {"formation_energy_eV_per_atom": -0.173, "energy_above_hull_meV_per_atom": 197, "cohesive_energy_eV_per_atom": 5.34, "band_gap_eV": 2.07, "gap_is_direct": true, "least_direct_gap_eV": 2.07, "density_g_per_cm3": 1.45, "volume_Å3_per_atom": 9.43, "magnetic_order": "none", "covalent_groups_of_non_metals_per_formula_unit": {"C18H13FO2": 1}, "dimensions_of_bonding": 0, "is_polar": true, "nearest_neighbours_Å": {"H–O": 0.98, "C–H": 1.08, "C–O": 1.23, "C–F": 1.36, "C–C": 1.37}, "neighbours": {"C1, C2, C3, C6, C7, C8, C13, C14, C16 and C17": "1 H at 1.08 Å and 2 C at 1.37 to 1.41 Å (C–C–C 118 to 121°)", "C4, C11, C12 and C15": "3 C at 1.38 to 1.50 Å", "C5 and C9": "1 O at 1.23 to 1.35 Å and 2 C at 1.38 to 1.52 Å", "C10": "2 H at 1.10 Å (106° apart) and 2 C at 1.50 and 1.52 Å (C–C–C 114°)", "C18": "1 F at 1.36 Å and 2 C at 1.37 and 1.40 Å", "H1, H2, H3, H5, H6, H7, H8, H9, H10, H11, H12 and H13": "1 C at 1.08 to 1.10 Å", "H4": "1 O at 0.98 Å, facing 1 O at 1.72 Å (O–H···O 171°)", "O1": "1 C at 1.23 Å", "O2": "1 H at 0.98 Å and 1 C at 1.35 Å", "F": "1 C at 1.36 Å"}, "lowest_mixture_of_other_formulas": [{"formula": "C", "share_of_atoms": 0.471}, {"formula": "CH4", "space_group": "I-43m", "share_of_atoms": 0.294, "formation_energy_eV_per_atom": -0.258, "structure_is_from": "the Materials Project"}, {"formula": "(H3O)F", "space_group": "Pnma", "share_of_atoms": 0.147, "formation_energy_eV_per_atom": -1.363, "structure_is_from": "the Materials Project"}, {"formula": "H2O", "space_group": "R-3", "share_of_atoms": 0.088, "formation_energy_eV_per_atom": -1.067, "structure_is_from": "the Materials Project"}], "energy_above_that_mixture_meV_per_atom": 197}, "measured": ["Measured at 298 K: a = 9.499 Å, b = 6.188 Å, c = 11.959 Å and β = 103.73° (Zhou et al., Chemical communications (Cambridge, England), 2017; COD 7120935). The relaxed volume is 6.1% smaller. In the measured cell, the relaxed fractional coordinates put every atom but H within 0.14 Å of its measured place, and every H within 0.36 Å. A measured place of H is often rough, above all where it was found with X-rays, which hardly see H and put it too near the atom that it is bonded to."], "notes_on_the_results": {"notes": ["DFT reaches this structure both by itself and after a learned potential has taken the relaxation's first steps. No distortion of lower symmetry was looked for, except any that an order of spins or orbitals brings, so the crystal may be unstable against one.", "Its volume ends 6% smaller than in the measured structure from which it began. The calculation leaves out thermal and zero-point expansion.", "The strongest bonds, judged by their lengths, form separate C₁₈H₁₃O₂F groups, and the shortest contact between those is H–O at 1.72 Å. Between atoms other than H it is O–O at 2.69 Å.", "No moments survive from a start with parallel spins.", "The band gap is direct, at Γ."]}, "run_times": {"relaxation_and_ground_state": ["The learned potential PET-MAD, first guess at the structure, which DFT may not use (68 atoms): 56 s on 4 vCPUs (AMD EPYC).", "r²SCAN+rVV10 single point, 2 runs (68 atoms, 18 k-points, spin-polarised): 13 to 35 s each on 16 vCPUs.", "r²SCAN+rVV10 relaxation, 4 runs (68 atoms): from 16 s (18 k-points, 2 steps) to 2.1 min (18 k-points, 14 steps) on 16 vCPUs, summing to 3.8 min.", "r²SCAN+rVV10 single point with band energies, 2 runs (68 atoms, 18 k-points): 14 s (bands at 5 k-points) and 55 s (bands at 55 k-points) on 16 vCPUs (Intel Xeon).", "Together these used 95 vCPU-minutes."]}}